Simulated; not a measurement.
{"material": "amorphous Si₈₆Ba₁₄ oxynitride with 83% N", "family": "silicate glasses and oxynitrides", "design": {"base": "Si", "second": "Ba", "second_percent": 14, "third": null, "third_percent": 0, "fourth": null, "fourth_percent": 0, "nitrogen": 83}, "nominal_atomic_percent": {"Ba": 6.05, "N": 47.14, "O": 9.65, "Si": 37.16}, "method": "One cell of this glass, which learned potentials quenched from the melt and DFT then relaxed. One cell's values scatter about the glass's. Springs kept the hot anions from pairing. So fast a quench leaves more disorder than a real glass has, and the composition may really crystallise or unmix. VASP then calculated the cells in r²SCAN+rVV10 at one k-point, without spin. A cell counts as relaxed if no force is over 0.15 eV/Å. A learned potential proposes how the ions follow a strain or a field, and directions in which it slides are pinned. That can leave one cell's modulus a fifth too high. The moduli are Voigt's averages, an upper bound. Neighbours are counted within 1.32 times the cation's usual distance to its three nearest anions, and their means are over the cations. The mean bond length averages each kind of bond's median. The formation energy is from the elements' crystals and molecules, whose runs had their own cutoff and k-meshes, with no correction. The electrons' responses are plain r²SCAN's. The spectrum is of independent electrons on a finer mesh, with the empty bands raised by HSE06's shift. Tauc's line is fitted where α is 30,000 to 200,000 per cm, and no gap is given where it ends well below the cells' lowest transitions. The index is at 633 nm, from ε∞ in a finite field, with that spectrum's dispersion.", "check_against_measurements": {"summary": "Against measurements on dense films and bulk glasses of oxides and oxynitrides, this method's mean error, and its root-mean-square error in a change, were: density 1% low and 5% (45 cases); Young's modulus 18% low and 21% (29 cases); index 1% high and 3% (34 cases); dielectric constant κ 3% low and 37% (76 cases); Tauc gap 13% low and 23% (31 cases, and 1 with no value). Over amorphous materials of all sorts, they were 1% high and 2% for 50 bond lengths, and 1% high and 13% for 53 coordination numbers. No formation energy or thermal conductivity was compared.", "properties": {"density": {"bar": "met", "least_change_taken_as_resolved": "12%"}, "Young's modulus": {"bar": "missed, with an error in a change of 21% (23% among films), against a bar of 11% and 64% for predicting no change", "least_change_taken_as_resolved": "26%"}, "refractive index": {"bar": "missed, with an error in a change of 4.1% among films, against a bar of 3.5% and 19% for predicting no change", "least_change_taken_as_resolved": "7%"}, "dielectric constant κ": {"bar": "missed, with an error in a change of 37% (45% among films), against a bar of 15% and 90% for predicting no change", "least_change_taken_as_resolved": "57%"}, "Tauc gap": {"bar": "missed, with an error in a change of 23%, against a bar of 9% and 39% for predicting no change", "least_change_taken_as_resolved": "26%"}, "mean bond length": {"bar": "missed, with an error in a change of 2.7% among films, against a bar of 2% and 22% for predicting no change", "least_change_taken_as_resolved": "4%"}, "mean coordination number": {"bar": "missed, with an error in a change of 13% (15% among films), against a bar of 10% and 69% for predicting no change", "least_change_taken_as_resolved": "17%"}}}, "atoms_in_the_cell": {"Ba": 6, "N": 48, "O": 10, "Si": 38}, "density_g_per_cm3": 3.242, "youngs_modulus_gpa": 139.559, "mean_coordination": 4.455, "mean_bond_length_angstrom": 2.003, "formation_energy_ev_per_atom": -1.384, "static_dielectric_constant": 9.419, "refractive_index": 1.906, "tauc_gap_ev": 4.588, "bulk_modulus_gpa": 101.258, "shear_modulus_gpa": 54.932, "electronic_dielectric_constant": 3.527, "hse06_gap_between_levels_at_gamma_ev": 3.825, "failures": [], "structure_from_the_learned_potential": {"cubic_cell_side_angstrom": 11.168, "positions_angstrom": {"Ba": [[0.439, 7.27, 9.317], [2.257, 4.368, 4.71], [5.847, 3.546, 6.518], [7.811, 0.095, 2.538], [9.809, 10.837, 10.059], [10.445, 4.513, 1.916]], "N": [[0.899, 2.562, 3.159], [6.691, 1.544, 8.203], [5.08, 9.079, 10.768], [9.267, 7.408, 4.848], [10.874, 9.514, 6.027], [1.606, 2.858, 8.664], [1.294, 0.172, 7.362], [9.19, 2.463, 9.196], [9.851, 7.304, 1.522], [3.275, 2.429, 1.899], [1.662, 11.095, 1.964], [10.843, 9.399, 3.177], [8.189, 4.75, 9.568], [9.471, 8.809, 8.159], [7.138, 9.92, 9.182], [3.315, 5.033, 7.319], [4.481, 7.425, 6.495], [0.232, 9.364, 0.339], [8.698, 2.893, 6.471], [4.246, 6.832, 1.115], [5.999, 2.511, 2.527], [2.023, 9.571, 4.665], [0.694, 0.427, 4.632], [1.637, 7.889, 2.335], [10.399, 4.607, 4.815], [5.735, 5.356, 10.661], [5.117, 0.227, 1.188], [11.026, 4.587, 10.196], [4.485, 3.369, 9.015], [8.039, 9.443, 0.496], [2.226, 5.109, 2.172], [6.144, 7.98, 4.772], [7.353, 7.47, 9.755], [3.831, 6.66, 9.411], [2.754, 4.406, 10.716], [5.874, 10.301, 6.788], [3.392, 7.034, 3.9], [4.937, 0.444, 9.518], [6.49, 2.624, 10.744], [9.479, 1.878, 3.925], [0.604, 7.183, 4.835], [1.178, 2.728, 0.56], [6.427, 4.798, 1.908], [8.214, 9.696, 5.438], [8.693, 0.214, 7.173], [5.206, 5.147, 4.439], [6.952, 1.197, 5.052], [10.346, 4.919, 7.541]], "O": [[7.95, 8.697, 2.976], [2.921, 2.44, 6.684], [7.466, 3.737, 4.305], [2.5, 8.416, 11.007], [6.987, 7.181, 1.209], [8.402, 3.196, 0.803], [2.828, 10.825, 10.87], [7.063, 7.915, 7.204], [0.254, 2.571, 6.108], [5.935, 5.705, 8.087]], "Si": [[5.811, 8.557, 6.396], [4.323, 6.31, 7.78], [6.145, 4.185, 3.461], [1.071, 10.461, 3.446], [11.134, 8.382, 1.737], [7.808, 8.298, 4.532], [8.072, 3.189, 10.297], [8.199, 2.327, 4.868], [1.21, 3.562, 10.202], [4.47, 10.733, 10.932], [4.187, 4.936, 9.982], [3.968, 7.762, 10.8], [6.875, 5.869, 9.469], [6.825, 8.955, 10.602], [1.631, 1.692, 1.907], [2.505, 3.842, 1.146], [5.524, 2.063, 9.448], [9.849, 4.345, 9.022], [4.838, 6.78, 4.802], [11.088, 1.861, 4.301], [5.817, 6.107, 1.031], [8.398, 1.789, 7.778], [2.904, 6.639, 2.217], [1.819, 9.867, 0.558], [4.707, 1.615, 1.896], [7.871, 8.486, 8.48], [7.298, 11.046, 5.986], [10.415, 6.203, 5.046], [1.983, 7.974, 4.089], [1.071, 10.537, 5.918], [3.08, 3.512, 7.976], [6.115, 11.006, 8.389], [1.436, 1.803, 7.268], [6.749, 3.283, 1.164], [9.41, 9.839, 6.796], [10.62, 8.555, 4.662], [8.353, 8.085, 1.485], [10.164, 3.829, 6.309]]}}, "structure_relaxed_by_dft": {"cubic_cell_side_angstrom": 11.173, "positions_angstrom": {"Ba": [[0.415, 7.204, 9.475], [2.276, 4.367, 4.727], [5.932, 3.637, 6.563], [7.799, 0.082, 2.545], [9.768, 10.821, 10.061], [10.442, 4.477, 1.93]], "N": [[0.924, 2.56, 3.161], [6.704, 1.543, 8.206], [5.07, 9.094, 10.783], [9.27, 7.404, 4.849], [10.873, 9.517, 6.031], [1.615, 2.862, 8.659], [1.312, 0.191, 7.336], [9.199, 2.454, 9.197], [9.861, 7.294, 1.491], [3.284, 2.428, 1.898], [1.669, 11.094, 1.958], [10.836, 9.406, 3.161], [8.181, 4.734, 9.55], [9.475, 8.807, 8.172], [7.122, 9.909, 9.182], [3.317, 5.05, 7.34], [4.476, 7.439, 6.506], [0.225, 9.373, 0.338], [8.721, 2.875, 6.462], [4.246, 6.83, 1.121], [5.994, 2.537, 2.52], [2.011, 9.583, 4.66], [0.662, 0.423, 4.619], [1.626, 7.873, 2.341], [10.423, 4.608, 4.823], [5.734, 5.339, 10.686], [5.125, 0.237, 1.172], [11.025, 4.562, 10.222], [4.49, 3.374, 9.016], [8.049, 9.456, 0.495], [2.228, 5.108, 2.179], [6.155, 7.961, 4.779], [7.351, 7.47, 9.771], [3.823, 6.682, 9.444], [2.754, 4.406, 10.723], [5.881, 10.301, 6.781], [3.397, 7.047, 3.901], [4.941, 0.442, 9.512], [6.491, 2.611, 10.751], [9.483, 1.909, 3.887], [0.597, 7.203, 4.828], [1.191, 2.704, 0.554], [6.467, 4.831, 1.93], [8.218, 9.692, 5.426], [8.687, 0.198, 7.168], [5.19, 5.136, 4.459], [6.966, 1.197, 5.042], [10.361, 4.892, 7.562]], "O": [[7.966, 8.678, 2.967], [2.935, 2.457, 6.67], [7.47, 3.75, 4.318], [2.502, 8.437, 11.061], [6.97, 7.222, 1.174], [8.406, 3.211, 0.789], [2.823, 10.848, 10.853], [7.069, 7.918, 7.211], [0.27, 2.581, 6.099], [5.911, 5.732, 8.125]], "Si": [[5.816, 8.561, 6.4], [4.299, 6.344, 7.805], [6.152, 4.195, 3.466], [1.059, 10.465, 3.436], [11.139, 8.383, 1.733], [7.814, 8.291, 4.525], [8.068, 3.175, 10.288], [8.211, 2.33, 4.856], [1.218, 3.55, 10.209], [4.468, 10.748, 10.926], [4.19, 4.941, 9.987], [3.964, 7.776, 10.825], [6.876, 5.868, 9.499], [6.814, 8.962, 10.62], [1.647, 1.689, 1.909], [2.511, 3.842, 1.152], [5.522, 2.06, 9.444], [9.857, 4.313, 9.035], [4.834, 6.78, 4.811], [11.091, 1.865, 4.281], [5.822, 6.113, 1.042], [8.408, 1.779, 7.772], [2.899, 6.641, 2.217], [1.808, 9.899, 0.541], [4.719, 1.623, 1.89], [7.876, 8.476, 8.495], [7.303, 11.046, 5.976], [10.428, 6.208, 5.026], [1.984, 7.978, 4.092], [1.058, 10.548, 5.908], [3.09, 3.519, 7.973], [6.116, 11.006, 8.382], [1.449, 1.821, 7.252], [6.748, 3.31, 1.156], [9.41, 9.825, 6.8], [10.608, 8.571, 4.654], [8.365, 8.089, 1.467], [10.181, 3.83, 6.312]]}}, "run_times": ["melt and quench on the learned potential PET-MAD-S 1.6 (with VASP's single points, to correct its pressure), 6 runs (97 to 102 atoms): 5,906 to 9,650 s each on 4 vCPUs (AMD EPYC, Intel Xeon).", "r²SCAN+rVV10 relaxation in VASP, 6 runs (97 to 102 atoms): 317 to 1,073 s each on 16 vCPUs (AMD EPYC, Intel Xeon).", "r²SCAN response to a field in VASP, 4 runs (97 to 102 atoms): 620 to 1,733 s each on 16 vCPUs (AMD EPYC, Intel Xeon).", "r²SCAN+rVV10 force constants in VASP, 4 runs (97 to 102 atoms): 595 to 760 s each on 16 vCPUs (AMD EPYC).", "r²SCAN+rVV10 elastic constants in VASP, 6 runs (97 to 102 atoms): 777 to 1,503 s each on 16 vCPUs (AMD EPYC, Intel Xeon).", "HSE06 levels in VASP, 4 runs (97 to 102 atoms): 122 to 231 s each on 16 vCPUs (AMD EPYC, Intel Xeon).", "r²SCAN optical spectrum in VASP, 4 runs (97 to 102 atoms): 420 to 964 s each on 16 vCPUs (AMD EPYC, Intel Xeon)."]}